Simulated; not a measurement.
{"material": "amorphous Si₀.₉Al₀.₁O₁.₉₅ on GaSb", "family": "amorphous insulators on silicon, germanium and other cubic channels", "design": {"channel": "GaSb", "host": "Si", "guest": "Al", "share": 0.1, "nitrogen": 0}, "what": "one cell of amorphous Si₀.₉Al₀.₁O₁.₉₅", "formula": "Al4O78Si36", "method": "Quenched from the melt with the learned potential PET-MAD, which also gave the vibrations, and relaxed with its cell in r²SCAN (our DFT code). The gap with vibrations is from one snapshot, so its difference from the gap at rest is noisy. A gap is at Γ. It passes over one filled level for every 20 anions, and up to as many empty ones that are spread over fewer than ten atoms. The optical permittivity is from r²SCAN in VASP.", "check_against_measurements": {"summary": "This method failed its check, against internal photoemission from one group on 12 channels and photoemission from seven groups on silicon. Between channels, a change in the insulator's conduction edge over the channel's valence edge was 0.68 eV off (root mean square), where 0.5 was allowed and predicting no change gives 0.70. A change of insulator was 0.69 eV off for electrons, against 0.64, and 0.87 for holes, against 0.92. Without silica, both were about twice as far off as predicting no change. Against internal photoemission, the conduction edges of insulators other than silica lay 0.5 eV too low on silicon, on average, and 0.5 eV too high on germanium. Barriers for holes were 0.7 eV too high on average, and Al₂O₃'s and HfO₂'s on silicon 0.9 to 2.3 eV too high. Nine of the alloy channels weren't compared, SiGe among them. The channel's gap, which the barrier for electrons subtracts, is unchecked, as are the density, the permittivity and the bonds.", "properties": {}}, "caveats": ["By our own rule, a cell is partly crystallised if its cations' strongest Bragg peak is over half a perfect crystal's. Glassy ones have 0.15 to 0.4 of it, and some lie between.", "The hybrid's gaps of these glasses can miss those of real films by about 2 eV either way. Silica's is 9.9 eV against a measured 8.9 (Afanas'ev and Stesmans, 2000)."], "quench_ps": 13.8, "partly_crystallised": false, "density_g_cm3": 2.31, "optical_permittivity_zz": 2.184, "gap_ev": {"r2scan": 5.558, "hse06": 6.68, "dielectric_dependent_pbe0": 9.633, "dielectric_dependent_pbe0_with_vibrations": 9.448}, "cations": {"Al": {"anions_around": 4.0, "median_bond_angstrom": 1.737}, "Si": {"anions_around": 4.0, "median_bond_angstrom": 1.616}}, "largest_force_left_ev_angstrom": 0.039, "structure_from_learned_potential": {"lattice_angstrom": [[11.935, 0.0, 0.0], [0.0, 11.935, 0.0], [0.0, 0.0, 11.935]], "sites_fractional": [["O", 0.245, 0.529, 0.3254], ["Si", 0.8676, 0.3135, 0.6725], ["O", 0.4363, 0.1258, 0.1976], ["O", 0.8075, 0.9841, 0.0999], ["O", 0.4358, 0.0573, 0.4965], ["O", 0.2441, 0.3281, 0.0601], ["Si", 0.2643, 0.2777, 0.7524], ["Al", 0.6407, 0.922, 0.7369], ["O", 0.8241, 0.2018, 0.1127], ["O", 0.0759, 0.8665, 0.8053], ["O", 0.0072, 0.63, 0.5247], ["Si", 0.8996, 0.4929, 0.2724], ["Si", 0.7671, 0.6463, 0.883], ["O", 0.9741, 0.8802, 0.0059], ["Si", 0.0709, 0.6023, 0.6444], ["Si", 0.2244, 0.0946, 0.9185], ["Si", 0.63, 0.0847, 0.9124], ["Si", 0.3163, 0.075, 0.1566], ["Si", 0.781, 0.7864, 0.2861], ["O", 0.1477, 0.9252, 0.5996], ["O", 0.4772, 0.9801, 0.7146], ["O", 0.4354, 0.5711, 0.4147], ["Si", 0.1024, 0.3739, 0.5785], ["O", 0.87, 0.0388, 0.3818], ["Al", 0.4522, 0.4329, 0.8475], ["O", 0.3481, 0.3145, 0.2632], ["O", 0.6898, 0.7094, 0.2254], ["Si", 0.7735, 0.599, 0.462], ["Si", 0.9205, 0.9152, 0.1253], ["O", 0.8549, 0.5464, 0.9099], ["O", 0.829, 0.7353, 0.797], ["O", 0.8963, 0.3722, 0.218], ["O", 0.8463, 0.5759, 0.1791], ["O", 0.8285, 0.4992, 0.3918], ["Si", 0.9593, 0.7503, 0.4881], ["Si", 0.0126, 0.9481, 0.8935], ["O", 0.6332, 0.9538, 0.8788], ["O", 0.4113, 0.8438, 0.5651], ["O", 0.9876, 0.5755, 0.7458], ["O", 0.8908, 0.3768, 0.7885], ["Si", 0.521, 0.447, 0.1156], ["Si", 0.4032, 0.9309, 0.4616], ["O", 0.2901, 0.8408, 0.7485], ["O", 0.8853, 0.1811, 0.6942], ["O", 0.5518, 0.3763, 0.7502], ["O", 0.738, 0.018, 0.688], ["O", 0.3422, 0.707, 0.2584], ["O", 0.4645, 0.8888, 0.3518], ["O", 0.0228, 0.2637, 0.0571], ["Si", 0.7982, 0.7456, 0.664], ["O", 0.3045, 0.0988, 0.0241], ["O", 0.5633, 0.2164, 0.5917], ["O", 0.3615, 0.1917, 0.7081], ["O", 0.6952, 0.0922, 0.2539], ["O", 0.3031, 0.9439, 0.1791], ["O", 0.144, 0.7128, 0.6649], ["O", 0.1728, 0.2842, 0.6523], ["O", 0.1313, 0.3792, 0.448], ["Si", 0.7357, 0.0243, 0.3631], ["Si", 0.5319, 0.643, 0.7542], ["O", 0.0863, 0.0385, 0.4085], ["O", 0.2178, 0.1538, 0.2089], ["Si", 0.1617, 0.839, 0.7061], ["O", 0.8843, 0.809, 0.2033], ["O", 0.7426, 0.3411, 0.6278], ["Al", 0.3514, 0.8465, 0.2707], ["O", 0.968, 0.3535, 0.5877], ["O", 0.5473, 0.3281, 0.1809], ["O", 0.4848, 0.4229, 0.99], ["O", 0.1911, 0.2216, 0.8656], ["O", 0.7393, 0.1496, 0.8613], ["O", 0.9114, 0.0109, 0.8323], ["O", 0.107, 0.0349, 0.9378], ["O", 0.1332, 0.3587, 0.2392], ["O", 0.8452, 0.7166, 0.4007], ["Si", 0.7396, 0.0995, 0.1263], ["Si", 0.1356, 0.4531, 0.3343], ["Si", 0.9881, 0.0631, 0.3162], ["Si", 0.5366, 0.5557, 0.502], ["O", 0.0253, 0.5298, 0.309], ["O", 0.0058, 0.9825, 0.2069], ["Si", 0.2363, 0.2892, 0.1886], ["Si", 0.1381, 0.9273, 0.464], ["O", 0.44, 0.5757, 0.8191], ["Si", 0.9544, 0.4831, 0.842], ["O", 0.9846, 0.1874, 0.2688], ["Si", 0.4128, 0.8552, 0.6992], ["O", 0.5201, 0.224, 0.3755], ["O", 0.7364, 0.6866, 0.0098], ["O", 0.6386, 0.5184, 0.119], ["Si", 0.8186, 0.0888, 0.7674], ["Si", 0.3675, 0.5799, 0.2955], ["O", 0.6323, 0.1063, 0.0456], ["Si", 0.4192, 0.0916, 0.7781], ["O", 0.644, 0.6103, 0.4349], ["O", 0.6545, 0.6188, 0.8109], ["O", 0.7215, 0.89, 0.3447], ["O", 0.6828, 0.81, 0.6523], ["O", 0.4333, 0.5194, 0.1934], ["O", 0.3058, 0.0353, 0.8288], ["O", 0.1457, 0.4938, 0.6261], ["Si", 0.7266, 0.618, 0.1281], ["O", 0.525, 0.6216, 0.6194], ["O", 0.5028, 0.7798, 0.7649], ["O", 0.5128, 0.1373, 0.8624], ["Si", 0.4665, 0.2474, 0.2533], ["O", 0.6546, 0.0653, 0.4619], ["Si", 0.5437, 0.1431, 0.4803], ["Al", 0.1248, 0.329, 0.9768], ["O", 0.2676, 0.9111, 0.4151], ["O", 0.3185, 0.3848, 0.8056], ["O", 0.0523, 0.8254, 0.4269], ["Si", 0.9387, 0.2575, 0.1603], ["O", 0.9017, 0.8091, 0.5957], ["O", 0.5653, 0.4268, 0.5312], ["O", 0.7925, 0.624, 0.594], ["O", 0.0627, 0.4413, 0.9088], ["Si", 0.6042, 0.342, 0.6326]]}, "structure_after_r2scan": {"lattice_angstrom": [[11.757, 0.137, -0.062], [0.137, 12.252, 0.192], [-0.062, 0.192, 11.816]], "sites_fractional": [["O", 0.2421, 0.5325, 0.3082], ["Si", 0.8693, 0.3189, 0.6687], ["O", 0.4408, 0.1314, 0.2031], ["O", 0.815, 0.0013, 0.1001], ["O", 0.4336, 0.055, 0.4969], ["O", 0.2385, 0.3237, 0.0587], ["Si", 0.2663, 0.2688, 0.7532], ["Al", 0.6539, 0.9356, 0.732], ["O", 0.8086, 0.2154, 0.1163], ["O", 0.0801, 0.8666, 0.8127], ["O", 0.0111, 0.6366, 0.5232], ["Si", 0.8969, 0.4931, 0.2749], ["Si", 0.7649, 0.6418, 0.8818], ["O", 0.9765, 0.8833, 0.0112], ["Si", 0.0727, 0.6052, 0.6465], ["Si", 0.2303, 0.091, 0.9228], ["Si", 0.6361, 0.0846, 0.9083], ["Si", 0.3218, 0.0798, 0.1606], ["Si", 0.7744, 0.7901, 0.2826], ["O", 0.1421, 0.9186, 0.6009], ["O", 0.4831, 0.9708, 0.7185], ["O", 0.4283, 0.5688, 0.413], ["Si", 0.1063, 0.3837, 0.5795], ["O", 0.8666, 0.0321, 0.3819], ["Al", 0.4582, 0.4215, 0.8473], ["O", 0.3459, 0.3144, 0.2634], ["O", 0.6851, 0.7143, 0.2211], ["Si", 0.7715, 0.6023, 0.4611], ["Si", 0.9226, 0.9219, 0.1286], ["O", 0.8576, 0.5457, 0.9135], ["O", 0.8232, 0.7323, 0.7959], ["O", 0.8903, 0.375, 0.2237], ["O", 0.8442, 0.5798, 0.1815], ["O", 0.8307, 0.5035, 0.3972], ["Si", 0.9568, 0.7533, 0.485], ["Si", 0.0208, 0.9492, 0.8994], ["O", 0.648, 0.9578, 0.8763], ["O", 0.417, 0.8446, 0.5667], ["O", 0.982, 0.575, 0.7413], ["O", 0.8777, 0.3859, 0.7827], ["Si", 0.5229, 0.4485, 0.118], ["Si", 0.4043, 0.9317, 0.462], ["O", 0.293, 0.8416, 0.7492], ["O", 0.8964, 0.1909, 0.6976], ["O", 0.559, 0.3655, 0.7519], ["O", 0.7529, 0.0268, 0.6835], ["O", 0.3456, 0.7118, 0.2559], ["O", 0.4669, 0.8903, 0.3529], ["O", 0.0121, 0.2681, 0.058], ["Si", 0.7926, 0.7487, 0.6614], ["O", 0.3139, 0.1062, 0.0261], ["O", 0.5629, 0.2114, 0.5947], ["O", 0.3546, 0.1774, 0.7028], ["O", 0.6884, 0.0917, 0.2539], ["O", 0.3093, 0.9515, 0.1815], ["O", 0.1431, 0.7113, 0.6762], ["O", 0.1736, 0.29, 0.6536], ["O", 0.1427, 0.3892, 0.45], ["Si", 0.7305, 0.0203, 0.3635], ["Si", 0.5284, 0.6316, 0.7521], ["O", 0.0846, 0.0397, 0.4125], ["O", 0.2186, 0.1548, 0.2109], ["Si", 0.1619, 0.8353, 0.7108], ["O", 0.879, 0.8167, 0.2019], ["O", 0.7426, 0.3357, 0.6161], ["Al", 0.3543, 0.8476, 0.2709], ["O", 0.9701, 0.3644, 0.5863], ["O", 0.5497, 0.3321, 0.1883], ["O", 0.4908, 0.4212, 0.9917], ["O", 0.1892, 0.213, 0.8647], ["O", 0.7441, 0.1511, 0.8582], ["O", 0.9235, 0.0195, 0.8344], ["O", 0.1164, 0.0285, 0.9491], ["O", 0.1298, 0.3564, 0.2421], ["O", 0.8413, 0.7176, 0.3974], ["Si", 0.7357, 0.1075, 0.1269], ["Si", 0.1382, 0.454, 0.3291], ["Si", 0.9847, 0.0623, 0.3174], ["Si", 0.5327, 0.5509, 0.5004], ["O", 0.0243, 0.528, 0.3059], ["O", 0.0096, 0.9817, 0.2123], ["Si", 0.2329, 0.2872, 0.1897], ["Si", 0.1352, 0.9258, 0.4643], ["O", 0.4369, 0.5592, 0.8111], ["Si", 0.95, 0.4817, 0.8371], ["O", 0.9747, 0.1845, 0.2683], ["Si", 0.4189, 0.8487, 0.7021], ["O", 0.5205, 0.2245, 0.3807], ["O", 0.7306, 0.6844, 0.0062], ["O", 0.6385, 0.5209, 0.1244], ["Si", 0.8294, 0.0964, 0.7661], ["Si", 0.3658, 0.584, 0.289], ["O", 0.6292, 0.1073, 0.0413], ["Si", 0.42, 0.0812, 0.7759], ["O", 0.64, 0.6036, 0.4305], ["O", 0.6544, 0.6072, 0.809], ["O", 0.7153, 0.8903, 0.3426], ["O", 0.6794, 0.8224, 0.651], ["O", 0.4317, 0.5221, 0.1891], ["O", 0.3113, 0.027, 0.8367], ["O", 0.1494, 0.4982, 0.6291], ["Si", 0.722, 0.621, 0.1288], ["O", 0.5253, 0.6178, 0.6154], ["O", 0.4987, 0.7623, 0.7692], ["O", 0.5163, 0.1321, 0.8524], ["Si", 0.4676, 0.2499, 0.2563], ["O", 0.652, 0.0589, 0.4656], ["Si", 0.5419, 0.1396, 0.4843], ["Al", 0.1188, 0.3212, 0.9736], ["O", 0.2667, 0.9097, 0.4161], ["O", 0.3278, 0.3649, 0.8095], ["O", 0.0483, 0.8299, 0.4236], ["Si", 0.9276, 0.2631, 0.1627], ["O", 0.8975, 0.8086, 0.5922], ["O", 0.5561, 0.4231, 0.5318], ["O", 0.786, 0.6319, 0.5927], ["O", 0.0628, 0.4312, 0.8962], ["Si", 0.6034, 0.335, 0.6302]]}, "run_times": ["r²SCAN and HSE06 on the channel's crystal in our DFT code (8 atoms): 64 s on 16 vCPUs (AMD EPYC).", "melt, quench and vibrations of the glass with PET-MAD, 6 runs (118 atoms): 2,426 to 2,746 s each on 4 vCPUs (AMD EPYC).", "r²SCAN relaxation of the glass in our DFT code, 6 runs (118 atoms): 82 to 181 s each on 16 vCPUs (AMD EPYC, Intel Xeon).", "levels of the glass in our DFT code, once with HSE06 and twice with dielectric-dependent PBE0, 6 runs (118 atoms): 219 to 574 s each on 16 vCPUs (AMD EPYC, Intel Xeon).", "melt and quench of the insulator on the channel with PET-MAD, 10 runs (277 atoms): 656 to 2,499 s each on 16 vCPUs (AMD EPYC, Intel Xeon).", "r²SCAN relaxation of the stack in our DFT code, 10 runs (277 atoms): 519 to 1,023 s each on 16 vCPUs (Intel Xeon)."]}